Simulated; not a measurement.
{"formula": "BaVN2", "space_group": "Cmce", "property": "Seebeck coefficient against doping and temperature", "of": {"carriers": "holes"}, "method": {"name": "Boltzmann equation at a constant relaxation time, on HSE06's bands with spin–orbit coupling, as our own script fitted them to its levels and r²SCAN's", "program": "The DFT code and BoltzTraP2 26.3.1", "known_error": "In our tests on 16 doped crystals with gaps under 1 eV in r²SCAN, it missed 66 measured coefficients by 20 μV/K in the median, and nine in ten by under 70."}, "notes": ["BoltzTraP2 interpolated the bands from 218 k-points that symmetry leaves distinct, and misses further points near the edges by about 4 meV.", "Each mass is that of one parabolic band with as many holes and the same conductivity or Seebeck coefficient. Those are of the holes alone, and count the undoped crystal's own among them.", "The values without an axis are for grains of all orientations side by side.", "While one sign of carrier conducts, the coefficient depends on how the relaxation time changes with energy, and not on its length. The second set of values has scattering in proportion to the density of states, which in doped crystals missed measurements by more, nearly always falling short, and sometimes had the wrong sign.", "The highest power factor is sought among the dopings of 10¹⁷ to 10²¹ per cm³ that give the coefficient the carriers' own sign, and leave the Fermi level within 0.5 eV of the gap.", "Doping only moves the Fermi level in the static crystal's bands, which is crude at 10²¹ per cm³. Phonon drag and polarons are left out, and whether the crystal can be so doped or so heated isn't calculated."], "caution": "Some of these results are doubtful; see the notes after them.", "values": {"seebeck_coefficient_microvolt_per_K": null}, "structure": {"cell": {"a": 5.785, "b": 11.855, "c": 7.709}, "sites": [["Ba", "8f", 0, 0.1692, 0.0701], ["V", "8f", 0, 0.0549, 0.642], ["N", "8e", 0.25, 0.3838, 0.25], ["N", "8f", 0, 0.1032, 0.412]], "relaxed_in": "r²SCAN", "starting_structure": "a calculated one from the Materials Project"}, "ground_state": {"method": "r²SCAN", "program": "dft", "energy_above_hull_meV_per_atom": 25, "magnetic_order": "none"}, "notes_on_the_results": {"notes": ["The fit to HSE06's levels misses by more than our check allows. So the figures are only a guide, and aren't counted as this crystal's values.", "The bands are r²SCAN's, corrected by a fit to HSE06's own levels at 62 k-points. Near the edges the fit misses a point that is left out of it by about 33 meV, on average.", "The bands have a gap of 1.17 eV, against a gap of 0.33 eV in r²SCAN with spin–orbit coupling.", "Within 0.3 eV of their top, the valence bands have maxima at Γ (one valley) and at the zone-boundary point k = (0.5, 0.5, 0.5) (one valley, 0.21 eV lower). Here k is in the reciprocal axes of the conventional cell. Near the valence band's top the fit misses one of HSE06's own levels by 42 meV, so a valley there may be only the fit's, and the holes' masses and coefficients may be well off. Near the conduction band's bottom the fit misses one of HSE06's own levels by 96 meV. Valleys with a barrier of under 15 meV between them count as one.", "The undoped crystal's own electrons and holes change the coefficient by 10 μV/K or more up to 10¹⁸ per cm³ at 900 K, and the second set's often at heavier doping and lower temperature too. Those values hang on the gap, and on giving electrons and holes the same relaxation time.", "The undoped values hang on the gap, and the coefficient above all on the assumption that electrons and holes have the same relaxation time. At 600 K they hold only for a perfect crystal, since a real one's defects can outnumber so few carriers. At 600 K the coefficient can be tens of μV/K off, since the sums count no state over 18 kT from the Fermi level. At 300 K the gap is too wide for the sums to give them.", "The remaining notes are on the crystal's structure and ground state.", "In r²SCAN, a gap as narrow as this crystal's is often half the real one, or less."]}, "run_times": {"this_property": ["r²SCAN+SOC single point with band energies, 7 runs (16 atoms, 72 k-points): from 10 s (bands at 8 k-points) to 62 s (bands at 83 k-points) on 16 vCPUs, summing to 2.9 min.", "Gaussian-process model of a hybrid's correction to the bands, 5 runs: 2 s each on 4 vCPUs (AMD EPYC), summing to 10 s.", "HSE06+SOC single point with band energies, 5 runs (16 atoms, 3×3×3 k-mesh, light settings): from 55 s to 3.3 min (both of those: bands at 12 k-points) on 32 vCPUs, summing to 11 min.", "BoltzTraP2, band interpolation and Boltzmann transport (16 atoms, 10 bands, 218 irreducible k-points): 5 s on 4 vCPUs (AMD EPYC).", "BoltzTraP2, band interpolation and search for valleys (16 atoms, 10 bands, 218 irreducible k-points): 3 s on 4 vCPUs (AMD EPYC).", "Together these used 6.8 vCPU-hours."]}}